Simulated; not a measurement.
{"defect": "O in place of N", "place": "4.2 Å inside the electrode from interface 2", "stack": "amorphous SiO₂ between TiN(001) electrodes with 1.7 more O per nm²", "series": ["O in place of N, in a stack of amorphous SiO₂ between TiN(001) electrodes with 1.7 more O per nm², by its depth"], "model": "The clean cell has 266 atoms and an area of 116 Å², with sides of 10.8 and 10.8 Å. It repeats the electrode and the oxide with no vacuum, so it's a shorted capacitor with two interfaces, whose outer planes of metal are 20.8 Å apart. The electrode is 5 atomic planes of rock-salt TiN(001). It has r²SCAN's lattice. The oxide has 2 O atoms beyond its formula for each interface. The learned potential PET-MAD melted the oxide and cooled it over 19 ps to its bulk's density, with springs that kept the electrode whole, the silica fully bonded and the layers from mixing. r²SCAN took the lowest of 2 such stacks, tried 14 local disturbances on it (none of the last round lowered it by over 0.06 eV), and relaxed its atoms and period. It is one model, and a real interface has many structures. A barrier comes from a straight line through the oxide's inner potentials, extended towards the metal, though in a glass they can bend. ", "method": "Plane-wave PAW DFT, with waves that fade out about a cutoff of 510 eV and end at 561, a shifted 2×2×1 k-mesh and 0.2 eV of Gaussian smearing, extrapolated to none. The meta-GGA r²SCAN relaxed all the atoms. The screened hybrid HSE06, the meta-GGA LAK and the GGA PBEsol are single points on its structures. Each functional's last run had a search for lower electronic states, and a free spin unless a note says otherwise. A hybrid gives the oxide the widest gap of these, and is the least suited to the metal. The learned potential PET-MAD relaxed 11 starts at this site. r²SCAN relaxed 1 of the resulting forms. Before r²SCAN's lowest form was chosen, another learned potential relaxed 64 distortions of the best so far, which gave no new form to try. The lattice is the clean stack's. Every formation energy includes r²SCAN's step to a 4×4×1 mesh, which is +0.00 eV. The oxide's band edges are its bulk's in the same functional, lined up by the potential at its inner atoms. A glass's lie in the tails of its bands. The cell is neutral, so any charge on the defect comes from the electrodes, whose Fermi level sets it. Every value is for this cell's 8.6 × 10¹³ defects per cm², with no correction to a lone defect. Inside the oxide that density favours smaller charges, lowers a positive defect's levels and raises a negative one's. No value has vibrations or temperature.", "known_errors": "Against 10 measured barriers for electrons, in stacks with stoichiometric interfaces, HSE06 was 1.34 eV off on average (42% of their size), mostly too low. That failed our check, as it did no better between like cases than predicting no change. Against 8 measured barriers for electrons, in stacks with oxidised interfaces, HSE06 was 0.80 eV off on average (25% of their size), mostly too low. That failed our check, as it did no better between like cases than predicting no change. A defect's shift of the barrier had the measured sign in 9 of 9 cases in HSE06, as a median over sites, though 7 of those medians were under 0.1 eV. No formation energy or size of a shift was checked. Where this model's barriers differ from a real gate's, a defect inside the oxide can take another charge there, and its energy differs by about its charge times that. In r²SCAN, doubling the cell's area (at one k-point) lowered the formation energies of charged defects inside the oxide by 0.07 to 0.21 eV in HfO₂ (four cases, averaging 3.5% of their mean size) and by 0.4 to 0.5 eV in SiO₂ (three, 23%). It moved two in amorphous Al₂O₃ by −0.1 and +0.7 eV, the second of which had rebuilt the small cell's glass, and two at an interface by up to 0.06 eV. A harder search, from other random starts, agreed within 0.02 eV in 22 of 23 sampled cases, and lowered one O vacancy in a glass by 1.4 eV (23%). Both used only PET-MAD. Further starts from another learned potential lowered 5 of 50 cases by over 0.1 eV, by a median of 0.4 eV (19%) and up to 4.8, and the method says whether this case had those. No search annealed, so a lower form can still be missed, above all in a glass.", "conventions": "A formation energy exchanges atoms with O₂ molecules and N₂ molecules. Edges and peaks count from the Fermi level, and the near atoms' places from the defect, with z rising through the oxide from interface 1 to 2. The barrier runs from the Fermi level to the oxide's conduction edge. The bands' shift fades towards a far electrode because the two are shorted. The barrier's shift follows that of the bands back to the nearer interface, and a positive one raises the electrode's effective work function.", "the_site_in_the_clean_stack_in_r²SCAN": [{"atom": "N61", "bonds_angstrom": ["Ti 2.01", "Ti 2.11", "Ti 2.13", "Ti 2.13", "Ti 2.14", "Ti 2.15"], "bader_charge": -1.83}], "formation_energy_eV": {"HSE06": -1.4, "LAK": -1.55, "r²SCAN": -1.54, "PBEsol": -1.47}, "electron_barrier_of_the_clean_interface_eV": {"HSE06": 2.77, "LAK": 2.3, "r²SCAN": 2.58, "PBEsol": 2.3}, "shift_of_that_barrier_eV": {"HSE06": -0.02, "LAK": -0.02, "r²SCAN": -0.02, "PBEsol": -0.02}, "agreement_of_the_functionals": {"formation_energy": "the same sign in all, with a spread of 0.15 eV, or 10% of its mean size", "shift_of_the_barrier": "within 0.02 eV of zero in all, with a spread of 0.00 eV"}, "relaxed_structure": {"r²SCAN": {"bonds_angstrom": {"O267": {"Ti43": 2.16, "Ti66": 2.17, "Ti65": 2.19, "Ti73": 2.2, "Ti72": 2.21, "Ti95": 2.27}}, "largest_move_of_a_host_atom_angstrom": {"within 5 Å": 0.19, "beyond": 0.07}, "near_atoms_angstrom": {"O267": [0.0, 0.0, 0.0], "Ti43": [-0.01, -0.02, -2.16], "Ti66": [-0.45, 2.13, 0.0], "Ti65": [2.15, 0.43, 0.01], "Ti73": [-2.16, -0.43, 0.05], "Ti72": [0.41, -2.17, 0.05], "Ti95": [0.04, 0.0, 2.27], "N31": [2.07, 0.4, -2.09], "N55": [1.64, 2.47, 0.06], "N38": [0.41, -2.08, -2.08], "N62": [-2.49, 1.64, 0.02], "N32": [-0.42, 2.06, -2.12], "N60": [2.48, -1.67, 0.07], "N39": [-2.06, -0.43, -2.13], "N91": [-2.06, -0.42, 2.14], "N69": [-1.67, -2.51, 0.03], "N84": [-0.42, 2.05, 2.19]}}}, "electrons": {"HSE06": {"oxide_edges_nearest_the_defect_in_the_clean_stack_eV": {"valence": -4.7, "conduction": 2.77}, "bader_charges": {"O267": -1.49, "Ti43": 1.73, "Ti66": 1.82, "Ti65": 1.82, "Ti73": 1.85, "Ti72": 1.83, "Ti95": 1.89}, "their_changes_from_the_clean_stack": {"Ti43": -0.04, "Ti66": 0.0, "Ti65": 0.0, "Ti73": 0.0, "Ti72": 0.0, "Ti95": -0.02}, "spin_on_the_near_atoms_muB": 0.0, "shift_of_the_oxide's_bands_eV_by_distance_from_that_interface": {"4 Å": -0.02, "7 Å": -0.02, "10 Å": -0.02, "13 Å": -0.02, "17 Å": -0.01}}, "LAK": {"oxide_edges_nearest_the_defect_in_the_clean_stack_eV": {"valence": -3.92, "conduction": 2.3}, "bader_charges": {"O267": -1.47, "Ti43": 1.75, "Ti66": 1.85, "Ti65": 1.84, "Ti73": 1.87, "Ti72": 1.85, "Ti95": 1.9}, "their_changes_from_the_clean_stack": {"Ti43": -0.04, "Ti66": 0.0, "Ti65": 0.0, "Ti73": 0.0, "Ti72": 0.0, "Ti95": -0.02}, "spin_on_the_near_atoms_muB": 0.0, "shift_of_the_oxide's_bands_eV_by_distance_from_that_interface": {"4 Å": -0.02, "7 Å": -0.02, "10 Å": -0.01, "13 Å": -0.01, "17 Å": -0.01}}, "r²SCAN": {"oxide_edges_nearest_the_defect_in_the_clean_stack_eV": {"valence": -3.78, "conduction": 2.58}, "bader_charges": {"O267": -1.46, "Ti43": 1.7, "Ti66": 1.79, "Ti65": 1.78, "Ti73": 1.81, "Ti72": 1.79, "Ti95": 1.84}, "their_changes_from_the_clean_stack": {"Ti43": -0.03, "Ti66": 0.0, "Ti65": 0.0, "Ti73": 0.0, "Ti72": 0.0, "Ti95": -0.02}, "spin_on_the_near_atoms_muB": 0.0, "shift_of_the_oxide's_bands_eV_by_distance_from_that_interface": {"4 Å": -0.02, "7 Å": -0.02, "10 Å": -0.01, "13 Å": -0.01, "17 Å": -0.01}}, "PBEsol": {"oxide_edges_nearest_the_defect_in_the_clean_stack_eV": {"valence": -3.33, "conduction": 2.3}, "bader_charges": {"O267": -1.4, "Ti43": 1.61, "Ti66": 1.69, "Ti65": 1.69, "Ti73": 1.71, "Ti72": 1.7, "Ti95": 1.74}, "their_changes_from_the_clean_stack": {"Ti43": -0.02, "Ti66": 0.01, "Ti65": 0.0, "Ti73": 0.01, "Ti72": 0.0, "Ti95": -0.01}, "spin_on_the_near_atoms_muB": 0.0, "shift_of_the_oxide's_bands_eV_by_distance_from_that_interface": {"4 Å": -0.02, "7 Å": -0.02, "10 Å": -0.01, "13 Å": -0.01, "17 Å": -0.01}}}, "run_times": ["search of the defect's forms with the learned potential PET-MAD (266 atoms): 148 s on 16 vCPUs (Intel Xeon).", "relaxation with r²SCAN, 2 runs (266 atoms): 79 to 289 s each on 16 vCPUs (AMD EPYC, Intel Xeon).", "single point with r²SCAN, 4 runs (266 atoms): 369 to 1,345 s each on 16 vCPUs (AMD EPYC, Intel Xeon).", "relaxations with a learned potential, and not DFT (266 atoms): 11 s on one shared H100.", "single point with HSE06, 2 runs (266 atoms): 231 to 396 s each on one H200.", "single point with LAK, 2 runs (266 atoms): 733 to 2,024 s each on 16 vCPUs (AMD EPYC, Intel Xeon).", "single point with PBEsol, 2 runs (266 atoms): 420 to 670 s each on 16 vCPUs (AMD EPYC)."]}